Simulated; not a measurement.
{"formula": "FeSbO4", "space_group": "I-4m2", "property": "orbital make-up of the electronic states", "method": {"name": "r²SCAN+U (U = 2.5 eV on Fe), with Löwdin's projections of the states", "program": "our DFT code", "known_error": "In our tests on eleven compounds of Cr to Ni, VASP's U, which acts on other orbitals than our DFT code's, gave the d states 1 to 9 points more of the valence edge, in one made the lowest empty state another band's, and moved the d states' centre up by up to 0.4 eV and the anion's p down by up to 0.6 in the five where those were compared, while another choice of orbitals often changes a share by 10 to 60% of itself."}, "notes": ["Our DFT code projects the states on free atoms' orbitals, made orthogonal by Löwdin's method, and our own script averages over energy, so counts and shares are approximate.", "A shell's centre is the mean energy of the middle 80% of its filled states, over all its element's atoms, and its marks are the means around their 10% and 90% points. Its count includes its share of the bonds, so a formally empty shell has one too.", "What a shell has below the lowest energy that is counted, as in the 2s bands of N, O and F, is left out, so its count can be short.", "Energies are from the valence-band top, and states are counted down to −12 eV, or −17 for Sb 5s. A shell may have gaps between its marks, so its centre is a mean and needn't be a level. Weight in a distant band can pull a mark far out, and the centre too.", "The U lowers the filled states of the shell that it acts on and raises the empty ones, so these figures depend on its size.", "The shares of the highest filled and the lowest empty state are means over any states that are degenerate with them. Those within 0.3 eV can differ, since a flatter band nearby can outweigh that state.", "The rest of the states lies in shells that aren't named, such as most elements' outer s, or in no orbital, as between the atoms. Most metals' empty p shells aren't projected on, so their neighbours' counts and shares take in part of that weight.", "These states are calculated without spin–orbit coupling, which would split Sb 5p.", "The remaining notes are on the crystal's structure and ground state.", "In our tests on oxides, the gap in r²SCAN with a U missed measured ones by 0.5 eV on average, and was about as often too wide as too narrow.", "r²SCAN+U can choose the wrong magnetic order, or give one to a crystal that really has none."], "caution": "The crystal's structure or ground state is in some doubt; see the notes after the results.", "values": {"filled_shells": {"Fe 3d": {"electrons_per_atom": 5.6, "centre_eV": -5.05, "lower_mark_eV": -6.4, "upper_mark_eV": -1.1}, "Sb 5s": {"electrons_per_atom": 0.7, "centre_eV": -8.0, "lower_mark_eV": -9.6, "upper_mark_eV": -4.2}, "Sb 5p": {"electrons_per_atom": 1.0, "centre_eV": -4.75, "lower_mark_eV": -7.3, "upper_mark_eV": -2.2}, "O 2p": {"electrons_per_atom": 5.1, "centre_eV": -2.43, "lower_mark_eV": -6.0, "upper_mark_eV": -0.4}}, "shares_within_0.3_eV_of_the_valence_band_top_percent": {"O 2p": 80, "Fe 3d": 17, "the rest": 3}, "shares_within_0.3_eV_of_the_conduction_band_bottom_percent": {"Fe 3d": 85, "O 2p": 10, "Sb 5s": 3, "the rest": 2}, "shares_of_the_highest_filled_state_percent": {"O 2p": 84, "Fe 3d": 13, "the rest": 3}, "shares_of_the_lowest_empty_state_percent": {"Sb 5s": 36, "O 2p": 27, "Fe 3d": 1, "the rest": 35}}, "structure": {"cell": {"a": 3.884, "c": 9.873}, "sites": [["Fe", "2a", 0, 0, 0], ["Sb", "2c", 0, 0.5, 0.25], ["O", "4e", 0, 0, 0.2108], ["O", "4f", 0, 0.5, 0.0517]], "relaxed_in": "r²SCAN+U (U = 2.5 eV on Fe)", "starting_structure": "a calculated one from the Alexandria database"}, "ground_state": {"method": "r²SCAN+U", "program": "our DFT code", "energy_above_hull_meV_per_atom": 48, "magnetic_order": "antiferromagnetic"}, "notes_on_the_results": {"notes": ["The remaining notes are on the crystal's structure and ground state.", "The crystal lies 48 meV per atom above another structure of this formula, one from the Materials Project in space group I4_1md."]}, "run_times": {"this_property": ["Our DFT code, r²SCAN+U single point with density of states (12 atoms, 180 k-points, 1,440-point k-mesh for the density of states, spin-polarised): 54 s on 16 vCPUs (AMD EPYC)."]}}